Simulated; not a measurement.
{"formula": "Ti2VAl", "space_group": "P4/mmm", "property": "optical response and colour of a metal", "method": {"name": "r²SCAN", "program": "dft", "known_error": "In our tests on 21 metals, its reflectance near 633 nm missed the measured one by 4 percentage points in the median, but by 19 to 28 in copper, TiN and AuAl₂, and in an earlier test by 38 in VN."}, "notes": ["The spectrum is that of independent particles, without local fields or spin–orbit coupling. The free electrons' damping isn't calculated, but taken as 0.1 eV. The transitions between bands are smeared by 0.1 eV, and their lifetimes, which would smooth peaks and dips, are left out.", "A reflectance is a flat surface's at normal incidence, and the colour is that of its mirror reflection in daylight. They and ε are means over polarisations. The film is free-standing and has that mean ε, and the sunlight is AM1.5G. The sphere is far smaller than the wavelength, and a value for a range is a mean over photon energy.", "These are the figures of the magnetic order that is given, and can change much with that order. The plasma energy and colour can be far off if the moments are false.", "The lowest plasmon is taken as the first energy at which ε₁ rises through zero with an ε₂ under 2, or under 5 if that zero is sharp. The strongest peak of energy loss can lie far higher. Over 8 eV ε₁ often grazes zero, so the plasmon can be many eV wide, and another zero could have counted. Its energy hasn't been tested against measurement.", "The remaining notes are on the crystal's structure and ground state.", "A non-collinear magnetic order, of which none was calculated, may be lower.", "r²SCAN can give a metal moments that are too large, or that the real one lacks, and can choose the wrong order."], "caution": "The crystal's structure or ground state is in some doubt; see the notes after the results.", "values": {"unscreened_plasma_energy_of_free_electrons_eV": 2.8, "least_unscreened_plasma_energy_over_polarisations_eV": 2.31, "polarisation_of_plasmon_and_onset": "across c", "lowest_plasmon_eV": 16.71, "interband_onset_eV": null, "reflectance_percent": {"450 nm": 57, "550 nm": 55, "633 nm": 54, "650 nm": 54}, "permittivity_at_633_nm": {"ε1": 8.7, "ε2": 26}, "interband_ε2": {"0.5 eV": 43, "0.75 eV": 34, "1 eV": 29, "1.25 eV": 25, "1.5 eV": 24, "2 eV": 26, "3 eV": 18, "5 eV": 6.7}, "colour_CIELAB": {"L*": 79, "a*": 1, "b*": -2, "C*": 2}, "sunlight_absorbed_by_an_opaque_piece_percent": 45, "daylight_through_a_10_nm_film_percent": 17, "width_of_hyperbolic_range_eV": 0.0, "absorption_of_a_small_sphere_in_water_um2_per_um3": {"400 to 700 nm": 11, "700 to 1350 nm": 4.3}, "mean_interband_ε2_from_800_to_2500_nm": 30}, "structure": {"cell": {"a": 3.2, "c": 6.218}, "sites": [["Ti", "2g", 0, 0, 0.2415], ["V", "1c", 0.5, 0.5, 0], ["Al", "1d", 0.5, 0.5, 0.5]], "relaxed_in": "r²SCAN", "starting_structure": "a calculated one from the Alexandria database"}, "ground_state": {"method": "r²SCAN", "program": "dft", "energy_above_hull_meV_per_atom": 31, "magnetic_order": "antiferromagnetic"}, "notes_on_the_results": {"notes": ["The free electrons' plasma energy is 2.80 eV (3.0 across c and 2.3 along c). The plasmon is given for light polarised across c, where the crystal conducts best. That polarisation's ε₁ first rises through zero at 0.53 eV, but with an ε₂ of 50 that is too damped to count as a plasmon. The lowest zero that is sharp, or has little loss, is the plasmon at 16.71 eV.", "Up to 8 eV, the mean ε₂ of the transitions between bands has a local peak of 8.5 at 6.8 eV. For light polarised across c, the ε₂ of the transitions between bands is already over 1 at 0.3 eV, the lowest energy that is looked at, so no onset is given. A clear window, in which it stays under 1 just above the plasmon, is looked for only where the plasmon lies under 5 eV.", "At 633 nm, depending on the polarisation, it reflects 52% across c and 57% along c, a contrast of 4 points by the unrounded values.", "The absorption of a small sphere of it in water has no strong, clear peak between 0.5 and 5 eV, but rises to 80 μm² per μm³ by 5 eV. The sphere's plasmon needs ε₁ near −3.5 and a small ε₂.", "From 5.88 eV to 6.45 eV, ε₁ is negative for one polarisation and positive for another, and that is the widest of several such stretches. But to count as hyperbolic it has to be larger in size than ε₂ in both, and no such range is 0.05 eV wide. Within that stretch it comes nearest at 6.20 eV, where ε is 2.0 + 6.6i across c and −1.5 + 4.7i along c.", "The remaining notes are on the crystal's structure and ground state.", "Another structure of this formula, one built by analogy with a form of Ti₂NbAl, in space group Cmcm, lies 28 meV per atom below the crystal."]}, "run_times": {"this_property": ["r²SCAN single point with independent-particle optics (8 atoms, 1,728 k-points, 110 bands, k·p interpolation between the k-points, spin-polarised): 2.9 min on 16 vCPUs (Intel Xeon)."]}}